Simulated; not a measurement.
{"formula": "Nb6Cr5Al", "space_group": "Immm", "property": "magnetic ground state among collinear orders", "method": {"name": "r²SCAN", "program": "dft", "known_error": "On metals of V to Ni other than oxides and halides in our tests, it told rightly whether a magnet has a net moment or is an antiferromagnet in 82 of 96, made strong magnets' net moments 14% too large on average, and gave moments to 13 of 22 that have no magnetic order. Its competing phases and elements may have used any of our builds. Put on one zero, their energies agreed within 0.13 meV per atom in nine of ten, but about one magnetic run in fifty ended in another state."}, "notes": ["The moments are spins alone, and a site's is that within a sphere whose radius is about 0.4 of its atom's shortest bond.", "A label such as Nb1 counts that element's sites, in the structure's order.", "Moments that are too large can reverse the polarisation's sign, as they do in iron.", "r²SCAN puts the magnetic metals Cr, Fe and Co too low in energy beside many of their compounds, so one that has been made can seem unstable, most of all where that element is among its competing phases.", "This is the lowest state found from 32 collinear starts. The list's distances and energies, per Cr, are from rougher runs with fewer k-points, on the structure relaxed from parallel spins.", "In our tests r²SCAN made most magnetic metals' net moments too large, a few by over half. A weak moment can be several times too large, and even a large one may not be real."], "caution": "Some of these results are doubtful; see the notes after them.", "values": {"magnetic_order": "ferromagnetic", "kind_of_order_is_decided_in_this_method": false, "net_moment_μB_per_formula_unit": 1.62, "magnetisation_T": 0.1, "site_moments_μB": {"Nb1": -0.21, "Nb2": -0.23, "Cr1": 0.47, "Cr2": 0.8, "Cr3": 0.63}, "spin_polarisation_at_fermi_level_percent": -36, "list_of_orders": [{"order": "parallel spins", "energy_meV_per_magnetic_atom": 0}, {"order": "spins opposed in half of the Cr2–Cr3 pairs at 3.14 Å (0.2 μB on only 4/5 of the Cr)", "energy_meV_per_magnetic_atom": 1.9}, {"order": "spins opposed in half of the Cr2–Cr3 pairs at 3.14 Å (0.2 μB on only 2/5 of the Cr)", "energy_meV_per_magnetic_atom": 1.9}, {"order": "no moments", "energy_meV_per_magnetic_atom": 1.9}]}, "structure": {"cell": {"a": 4.384, "b": 6.26, "c": 13.213}, "sites": [["Nb", "4g", 0, 0.238, 0], ["Nb", "8l", 0, 0.2546, 0.3302], ["Cr", "2b", 0, 0.5, 0.5], ["Cr", "4i", 0, 0, 0.1689], ["Cr", "4j", 0.5, 0, 0.3399], ["Al", "2c", 0.5, 0.5, 0]], "relaxed_in": "r²SCAN", "starting_structure": "a guess, made by putting other elements into a known structure and scaling its cell"}, "ground_state": {"method": "r²SCAN", "program": "dft", "energy_above_hull_meV_per_atom": 190}, "notes_on_the_results": {"notes": ["By their coarse meshes of k-points, the list's energies can be several meV off.", "The polarisation is averaged over about 0.1 eV, and is negative since it favours the minority spin.", "The magnetic order is undecided, since the lowest states are too close to rank with confidence. One of them has no moments, and the values are for another. DFT often gives a metal weak moments that the real one lacks, so this one's may not be real."]}}